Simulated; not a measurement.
{"formula": "Sr3Os2O10", "space_group": "C2/m", "property": "refractive index and optical absorption", "method": {"name": "r²SCAN by independent particles, moved to HSE06's gap, without excitons, local fields, phonons or spin–orbit coupling", "program": "dft"}, "notes": ["The onsets share the error of HSE06's gap. In our tests on 13 compounds of Ru, Rh or Os without moments, to which it gave under 2.3 eV, HSE06's gap was always wider than the measured one, by 0.35 eV on average.", "Coordinates of k are in the reciprocal axes of the conventional cell."], "caution": "Some of these results are doubtful; see the notes after them.", "values": {"refractive_index_at_long_wavelengths": 2.61, "electronic_permittivity": 6.92, "refractive_index_at_589_nm": 3.9, "refractive_index_at_589_nm_by_polarisation": {"at 28° from a": 2.78, "along b": 2.93, "at 53° from c": 5.97}, "birefringence_at_long_wavelengths": 0.738, "birefringence_at_589_nm": 3.187, "abbe_number": null, "onset_of_direct_absorption_at_1_per_μm_eV": 1.58, "onset_above_band_gap_eV": 0.22, "onset_of_direct_absorption_at_10_per_μm_eV": 2.03, "direct_absorption_at_589_nm_per_μm": 22, "efficiency_of_an_ideal_solar_cell_0.5_μm_thick_by_direct_absorption_percent": 19.8}, "structure": {"cell": {"a": 8.076, "b": 7.977, "c": 7.11, "beta": 115.01}, "sites": [["Sr", "2a", 0, 0, 0], ["Sr", "4h", 0, 0.2592, 0.5], ["Os", "4i", 0.3545, 0, 0.812], ["O", "4i", 0.1054, 0, 0.7203], ["O", "4i", 0.3147, 0, 0.528], ["O", "4i", 0.3619, 0, 0.09], ["O", "8j", 0.1189, 0.2769, 0.1949]], "relaxed_in": "r²SCAN", "starting_structure": "a guess, made by putting other elements into another crystal's structure, and relaxing or resizing it with learned potentials"}, "ground_state": {"method": "r²SCAN", "program": "dft", "energy_above_hull_meV_per_atom": 0, "magnetic_order": "none"}, "notes_on_the_results": {"notes": ["The shift to HSE06's gap, of 0.81 eV, is probably set by d or f levels. It would then be false for the other transitions, and this spectrum far from the real one.", "Every transition is moved up by 0.81 eV, which makes the least direct gap 1.53 eV, as in HSE06. The band gap in HSE06 is 1.36 eV, and without phonons nothing is absorbed between the two.", "The transition across r²SCAN's least direct gap, at a point near k = (0.45, 0.37, 0.13), is forbidden or nearly so: its Kane energy 2|p|²/m is under 0.01 eV. No transition at that point up to 3.0 eV higher has a mean Kane energy of 1 eV.", "Some polarisation reaches 1 per μm at 1.55 eV, but from 1.76 to 1.96 eV none does, and only at 2.08 eV do they all. The first polarisation lies along b and the last along b, 0° apart. In between, the strongest absorption falls back to 0.23 per μm, at 1.90 eV.", "Up to 9 eV, the mean ε₂, smoothed by 0.1 eV, has peaks of 12 at 2.2 eV, 7.7 at 4.1 eV, 3.6 at 5.7 eV and 4.7 at 8.1 eV.", "Light of 589 nm lies above the direct gap, so the index there is the real part of a complex one, which we haven't tested and which can change fast with the wavelength. The mean index doesn't rise from 656 nm to 486, where it is 3.34 and 2.53, so it has no Abbe number.", "The mean indices, the absorption, its onsets and the efficiency are from n and k averaged over the three principal polarisations, whose permittivities are the eigenvalues of the complex tensor. The electronic permittivity is the mean of those eigenvalues in the static limit, and so needn't be the mean index squared. At 589 nm the three polarisations have indices of 2.81, 2.93 and 5.97, and coefficients 4πk/λ of 6.6, 1.3 and 59 per μm. The principal polarisations aren't all linear here, so their indices differ from those of linear ones, which give the birefringence. The onsets that are given for single polarisations are for linear ones, which needn't be these. Where the polarisations differ much, a real film or powder can be far from their mean, depending on its grains' size and orientation.", "Sunlight (AM1.5G) offers 34.2 mA/cm² above the band gap of 1.36 eV, of which a film 500 nm thick on a mirror, with no reflection at its front, absorbs 20.4 by direct transitions. With only the radiative loss of a perfect absorber with that gap, a film's efficiency would be 19.8%. That is as uncertain as the absorption near the edge.", "The shift exceeds the gap that it corrects, so the strength of the absorption near the edge is uncertain. If p, d or f levels of Os form a band edge, spin–orbit coupling mixes them, which can brighten a weak or forbidden transition, though not one that parity forbids, and can shrink the spread between polarisations.", "Spin–orbit coupling, which is left out, narrows the least direct gap by 0.10 eV, and may move the onsets by as much.", "A weaker band lies below the main absorption, and the onset at 1 per μm may be either's.", "The remaining notes are on the crystal's structure and ground state.", "At its size, the gap in r²SCAN is typically 20 to 40% too narrow, by our tests, and can be under half the real one."], "on_the_method": {"known_error": "In our test on pyrite, in which so large a shift was set by d levels, this method put the edge of absorption over 1 eV too high."}}, "run_times": {"this_property": ["HSE06 single point with band energies (15 atoms, 100 k-points, bands at 8 k-points): 54 s on 16 vCPUs (AMD EPYC).", "r²SCAN single point with independent-particle optics (15 atoms, 180 k-points, 131 bands, k·p interpolation between the k-points): 92 s on 4 vCPUs (Intel Xeon).", "r²SCAN single point with independent-particle optics (15 atoms, 180 k-points, 1 k-point for the optics, 45 empty bands): 50 s on 4 vCPUs (Intel Xeon).", "Together these used 24 vCPU-minutes."]}}